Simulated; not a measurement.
{"formula": "Rh2MnSn", "space_group": "Fm-3m", "property": "plasma frequency and Fermi velocity", "method": {"name": "r²SCAN", "program": "The DFT code and BoltzTraP2 26.3.1", "known_error": "In our tests on 28 metals, its plasma frequencies missed the measured ones by 13% in the median and were mostly too high, most of all in the magnets Fe and FeSn, at 1.7 and 2.6 times the measured."}, "notes": ["BoltzTraP2 interpolated the bands from 120 irreducible k-points. The sums over the Fermi surface are at 300 K, without spin–orbit coupling. The plasma frequency is Drude's, unscreened. All electrons are taken to have one mean free path λ, which isn't calculated. Correlations that make electrons heavier are left out.", "These are the figures of the magnetic order that is given, and can change much with that order.", "The remaining notes are on the crystal's structure and ground state.", "r²SCAN can give a metal moments that are too large, or that the real one lacks, and can choose the wrong order."], "structure": {"cell": {"a": 6.253}, "sites": [["Rh", "8c", 0.25, 0.25, 0.25], ["Mn", "4a", 0, 0, 0], ["Sn", "4b", 0.5, 0.5, 0.5]], "relaxed_in": "r²SCAN", "starting_structure": "a measured one from the Crystallography Open Database"}, "values": {"plasma_frequency_eV": 4.84, "rms_fermi_velocity_1e5_m_per_s": 6.87, "resistivity_times_mean_free_path_1e-16_ohm_m2": 15.6, "spin_polarisation_of_current_percent": 86}, "ground_state": {"method": "r²SCAN", "program": "dft", "energy_above_hull_meV_per_atom": 0, "magnetic_order": "ferromagnetic"}, "notes_on_the_results": {"notes": ["The mean plasma frequency is 4.66 eV for the majority spin and 1.28 eV for the minority spin, which add in squares. In these sums the two spins have 0.24 and 0.05 states per eV and atom, with root-mean-square velocities of 7.32 and 4.26 × 10⁵ m/s. With one relaxation time, the current's spin polarisation is 86%, in favour of the majority spin."]}, "run_times": {"this_property": ["r²SCAN single point with band energies, 2 runs (4 atoms, 15×15×15 k-mesh, spin-polarised): 21 s (bands at 56 k-points) and 23 s (bands at 120 k-points) on 4 vCPUs (AMD EPYC).", "r²SCAN single point with band energies (4 atoms, 15×15×15 k-mesh, bands at 320 k-points, spin-polarised): 17 s on 16 vCPUs (Intel Xeon).", "BoltzTraP2, band interpolation and Boltzmann transport, 2 runs (4 atoms, 7 bands): 12 s (120 irreducible k-points) and 13 s (56 irreducible k-points) on 4 vCPUs (AMD EPYC).", "Together these used 9.1 vCPU-minutes."]}}